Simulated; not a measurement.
{"material": "amorphous Si₆₅Ca₁₉La₁₆ oxynitride with 38% N", "family": "silicate glasses and oxynitrides", "design": {"base": "Si", "second": "Ca", "second_percent": 19, "third": "La", "third_percent": 16, "fourth": null, "fourth_percent": 0, "nitrogen": 38}, "nominal_atomic_percent": {"Ca": 7.74, "La": 6.52, "N": 22.51, "O": 36.73, "Si": 26.49}, "method": "One cell of this glass, which learned potentials quenched from the melt and DFT then relaxed. One cell's values scatter about the glass's. Springs kept the hot anions from pairing. So fast a quench leaves more disorder than a real glass has, and the composition may really crystallise or unmix. VASP then calculated the cells in r²SCAN+rVV10 at one k-point, without spin. A cell counts as relaxed if no force is over 0.15 eV/Å. A learned potential proposes how the ions follow a strain or a field, and directions in which it slides are pinned. That can leave one cell's modulus a fifth too high. The moduli are Voigt's averages, an upper bound. Neighbours are counted within 1.32 times the cation's usual distance to its three nearest anions, and their means are over the cations. The mean bond length averages each kind of bond's median. The formation energy is from the elements' crystals and molecules, whose runs had their own cutoff and k-meshes, with no correction. The electrons' responses are plain r²SCAN's. The spectrum is of independent electrons on a finer mesh, with the empty bands raised by HSE06's shift. Tauc's line is fitted where α is 30,000 to 200,000 per cm, and no gap is given where it ends well below the cells' lowest transitions. The index is at 633 nm, from ε∞ in a finite field, with that spectrum's dispersion.", "check_against_measurements": {"summary": "Against measurements on dense films and bulk glasses of oxides and oxynitrides, this method's mean error, and its root-mean-square error in a change, were: density 1% low and 5% (45 cases); Young's modulus 18% low and 21% (29 cases); index 1% high and 3% (34 cases); dielectric constant κ 3% low and 37% (76 cases); Tauc gap 13% low and 23% (31 cases, and 1 with no value). Over amorphous materials of all sorts, they were 1% high and 2% for 50 bond lengths, and 1% high and 13% for 53 coordination numbers. No formation energy or thermal conductivity was compared.", "properties": {"density": {"bar": "met", "least_change_taken_as_resolved": "12%"}, "Young's modulus": {"bar": "missed, with an error in a change of 21% (23% among films), against a bar of 11% and 64% for predicting no change", "least_change_taken_as_resolved": "26%"}, "refractive index": {"bar": "missed, with an error in a change of 4.1% among films, against a bar of 3.5% and 19% for predicting no change", "least_change_taken_as_resolved": "7%"}, "dielectric constant κ": {"bar": "missed, with an error in a change of 37% (45% among films), against a bar of 15% and 90% for predicting no change", "least_change_taken_as_resolved": "45%"}, "Tauc gap": {"bar": "missed, with an error in a change of 23%, against a bar of 9% and 39% for predicting no change", "least_change_taken_as_resolved": "26%"}, "mean bond length": {"bar": "missed, with an error in a change of 2.7% among films, against a bar of 2% and 22% for predicting no change", "least_change_taken_as_resolved": "4%"}, "mean coordination number": {"bar": "missed, with an error in a change of 13% (15% among films), against a bar of 10% and 69% for predicting no change", "least_change_taken_as_resolved": "17%"}}}, "atoms_in_the_cell": {"Ca": 8, "La": 6, "N": 22, "O": 36, "Si": 26}, "density_g_per_cm3": 3.492, "youngs_modulus_gpa": 95.108, "mean_coordination": 4.725, "mean_bond_length_angstrom": 2.037, "formation_energy_ev_per_atom": -2.478, "static_dielectric_constant": 11.43, "refractive_index": 1.834, "tauc_gap_ev": 4.863, "bulk_modulus_gpa": 81.035, "shear_modulus_gpa": 36.457, "electronic_dielectric_constant": 3.286, "hse06_gap_between_levels_at_gamma_ev": 4.138, "failures": [], "structure_from_the_learned_potential": {"cubic_cell_side_angstrom": 10.965, "positions_angstrom": {"Ca": [[5.197, 10.779, 0.994], [2.548, 2.486, 7.855], [2.384, 4.189, 2.4], [7.972, 6.708, 0.033], [9.769, 1.926, 7.337], [0.259, 1.251, 1.646], [0.366, 4.471, 10.256], [9.527, 3.41, 3.207]], "La": [[2.78, 10.146, 3.732], [8.97, 10.339, 9.729], [6.089, 4.795, 6.974], [6.033, 5.274, 3.067], [0.749, 7.585, 6.102], [5.843, 8.746, 4.921]], "N": [[3.939, 3.572, 6.398], [0.896, 2.432, 6.091], [10.29, 8.358, 8.565], [0.793, 0.549, 3.803], [9.022, 6.29, 7.077], [2.412, 0.219, 1.163], [0.257, 5.743, 2.101], [5.591, 6.604, 0.772], [4.259, 0.926, 6.844], [9.671, 6.807, 4.346], [3.622, 5.362, 4.319], [1.391, 9.411, 10.089], [4.691, 7.595, 3.168], [3.799, 8.952, 0.79], [9.936, 9.463, 3.609], [7.638, 8.459, 8.727], [5.758, 2.379, 4.729], [1.087, 8.677, 1.746], [8.677, 8.877, 6.077], [10.66, 4.057, 7.953], [9.832, 4.222, 5.33], [2.84, 6.52, 1.815]], "O": [[2.121, 7.733, 4.275], [0.803, 6.874, 10.721], [7.364, 5.342, 5.036], [1.743, 2.794, 0.51], [3.582, 6.495, 9.833], [3.758, 9.458, 5.734], [0.015, 0.427, 8.72], [7.94, 3.897, 7.915], [6.714, 2.89, 0.808], [2.38, 1.015, 9.592], [8.2, 0.246, 7.634], [2.413, 10.164, 7.81], [9.276, 2.273, 1.151], [5.945, 6.56, 9.044], [1.468, 5.093, 5.989], [9.607, 0.438, 5.504], [8.468, 5.388, 2.26], [0.813, 3.007, 3.356], [10.025, 10.309, 0.949], [5.327, 10.935, 3.269], [7.523, 8.136, 3.57], [7.121, 10.914, 5.102], [5.016, 9.294, 8.045], [2.26, 4.478, 8.953], [7.352, 0.404, 0.368], [9.482, 7.745, 1.652], [1.609, 7.104, 8.351], [0.737, 9.729, 5.677], [4.556, 3.929, 1.776], [6.101, 7.28, 6.701], [9.213, 5.418, 9.759], [4.319, 1.918, 0.089], [3.03, 1.778, 4.463], [3.551, 6.013, 7.116], [7.551, 1.482, 2.886], [5.191, 4.341, 10.169]], "Si": [[4.299, 7.511, 1.476], [5.181, 3.282, 0.469], [10.754, 10.543, 4.676], [1.461, 10.723, 8.988], [3.134, 4.926, 5.86], [8.933, 5.62, 5.44], [10.376, 9.133, 1.968], [0.232, 3.984, 6.31], [2.217, 9.551, 0.654], [0.693, 7.962, 9.459], [7.78, 1.695, 1.242], [8.329, 10.601, 6.167], [1.359, 1.999, 4.528], [6.375, 1.03, 3.992], [3.911, 10.295, 7.128], [4.331, 2.093, 5.605], [5.044, 5.985, 10.285], [2.747, 5.927, 8.561], [8.884, 7.93, 7.665], [1.226, 6.941, 1.404], [9.205, 4.893, 8.222], [6.093, 8.025, 8.143], [9.743, 6.342, 2.61], [2.687, 1.533, 0.158], [3.216, 6.804, 3.558], [8.883, 8.344, 4.38]]}}, "structure_relaxed_by_dft": {"cubic_cell_side_angstrom": 10.959, "positions_angstrom": {"Ca": [[5.182, 10.787, 0.998], [2.512, 2.48, 7.847], [2.375, 4.19, 2.394], [7.996, 6.705, 0.029], [9.741, 1.947, 7.329], [0.27, 1.27, 1.641], [0.379, 4.466, 10.248], [9.524, 3.41, 3.205]], "La": [[2.794, 10.129, 3.706], [8.96, 10.352, 9.722], [6.096, 4.753, 6.997], [6.029, 5.278, 3.07], [0.737, 7.574, 6.093], [5.837, 8.753, 4.926]], "N": [[3.939, 3.572, 6.421], [0.887, 2.421, 6.075], [10.275, 8.359, 8.573], [0.809, 0.536, 3.788], [9.021, 6.282, 7.075], [2.408, 0.228, 1.155], [0.268, 5.744, 2.128], [5.603, 6.626, 0.763], [4.239, 0.928, 6.849], [9.646, 6.805, 4.349], [3.635, 5.341, 4.319], [1.393, 9.4, 10.079], [4.687, 7.594, 3.176], [3.795, 8.961, 0.82], [9.934, 9.461, 3.609], [7.627, 8.44, 8.73], [5.758, 2.381, 4.74], [1.092, 8.68, 1.749], [8.669, 8.875, 6.076], [10.68, 4.065, 7.939], [9.828, 4.227, 5.321], [2.845, 6.514, 1.819]], "O": [[2.119, 7.708, 4.279], [0.804, 6.869, 10.726], [7.347, 5.323, 5.04], [1.75, 2.808, 0.507], [3.583, 6.508, 9.832], [3.744, 9.456, 5.719], [0.005, 0.429, 8.707], [7.967, 3.873, 7.915], [6.713, 2.886, 0.804], [2.369, 1.01, 9.582], [8.193, 0.255, 7.626], [2.4, 10.149, 7.8], [9.273, 2.269, 1.146], [5.936, 6.542, 9.015], [1.474, 5.089, 5.974], [9.603, 0.448, 5.489], [8.466, 5.377, 2.266], [0.808, 2.998, 3.344], [10.033, 10.319, 0.948], [5.311, 10.929, 3.278], [7.507, 8.16, 3.557], [7.112, 10.91, 5.103], [5.003, 9.271, 8.02], [2.27, 4.476, 8.957], [7.347, 0.391, 0.377], [9.489, 7.742, 1.658], [1.588, 7.087, 8.349], [0.72, 9.723, 5.697], [4.549, 3.935, 1.768], [6.105, 7.264, 6.681], [9.232, 5.419, 9.753], [4.319, 1.925, 0.074], [3.036, 1.788, 4.461], [3.548, 6.019, 7.117], [7.543, 1.472, 2.886], [5.193, 4.346, 10.158]], "Si": [[4.302, 7.512, 1.48], [5.18, 3.285, 0.461], [10.756, 10.54, 4.671], [1.45, 10.71, 8.981], [3.142, 4.924, 5.864], [8.919, 5.616, 5.44], [10.378, 9.14, 1.97], [0.236, 3.979, 6.292], [2.216, 9.551, 0.649], [0.681, 7.956, 9.462], [7.776, 1.69, 1.245], [8.331, 10.596, 6.161], [1.363, 1.988, 4.517], [6.366, 1.031, 3.998], [3.899, 10.286, 7.121], [4.33, 2.095, 5.613], [5.049, 5.993, 10.279], [2.747, 5.932, 8.562], [8.875, 7.925, 7.67], [1.229, 6.941, 1.416], [9.224, 4.893, 8.215], [6.091, 8.005, 8.125], [9.74, 6.34, 2.619], [2.687, 1.538, 0.147], [3.223, 6.784, 3.563], [8.869, 8.346, 4.371]]}}, "run_times": ["melt and quench on the learned potential PET-MAD-S 1.6 (with VASP's single points, to correct its pressure), 6 runs (98 to 103 atoms): 8,513 to 9,516 s each on 4 vCPUs (AMD EPYC).", "r²SCAN+rVV10 relaxation in VASP, 6 runs (98 to 103 atoms): 309 to 1,282 s each on 16 vCPUs (AMD EPYC, Intel Xeon).", "r²SCAN response to a field in VASP, 4 runs (98 to 103 atoms): 1,578 to 2,744 s each on 16 vCPUs (AMD EPYC, Intel Xeon).", "r²SCAN response to a field in VASP (again, by damped steps, as the Born charges had missed their sum rule), 2 runs (98 atoms): 2,546 to 3,207 s each on 16 vCPUs (AMD EPYC).", "r²SCAN+rVV10 force constants in VASP, 4 runs (98 to 103 atoms): 506 to 851 s each on 16 vCPUs (AMD EPYC, Intel Xeon).", "r²SCAN+rVV10 elastic constants in VASP, 6 runs (98 to 103 atoms): 897 to 1,865 s each on 16 vCPUs (AMD EPYC).", "HSE06 levels in VASP, 4 runs (98 to 103 atoms): 163 to 358 s each on 16 vCPUs (AMD EPYC, Intel Xeon).", "r²SCAN optical spectrum in VASP, 4 runs (98 to 103 atoms): 722 to 1,026 s each on 16 vCPUs (AMD EPYC, Intel Xeon)."]}